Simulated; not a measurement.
{"formula": "NaAsSe2", "space_group": "Pbca", "property": "the gap and the moments in a hybrid functional", "method": {"name": "a hybrid functional, starting from the crystal as relaxed in r²SCAN+rVV10", "program": "dft", "settings": {"hybrid": "r2SCANh"}, "run_in": "r²SCANh", "as_run": ["The DFT code calculated the crystal as relaxed in r²SCAN+rVV10, with no atom moved, in r²SCANh, which has 10% exact exchange at every range, with the rest of exchange and correlation from r²SCAN."], "in_general": "Bands and any moments are made self-consistent in the hybrid from the ground state's magnetic order, with atoms held and without spin–orbit coupling. The less a crystal screens, the more exact exchange it needs. In our tests against 125 nonmagnetic solids' measured gaps, HSE06 was mostly nearer where PBE0 gave under 5 eV, which averaged 0.5 too wide. PBE0 was nearer above. Beyond 6.5 eV both fell short. The DFT code gives the levels and the moments, and our own scripts find the band edges among them."}, "notes": ["The DFT code calculated the crystal as relaxed in r²SCAN+rVV10, with no atom moved, in r²SCANh, which has 10% exact exchange at every range, with the rest of exchange and correlation from r²SCAN."], "structure": {"cell": {"a": 5.81, "b": 24.042, "c": 11.817}, "sites": [["Na", "8c", 0.2171, 0.2509, 0.1239], ["Na", "8c", 0.2384, 0.4985, 0.6248], ["As", "8c", 0.2083, 0.6089, 0.8548], ["As", "8c", 0.242, 0.142, 0.3547], ["Se", "8c", 0.1643, 0.1253, 0.1518], ["Se", "8c", 0.2168, 0.238, 0.3737], ["Se", "8c", 0.2147, 0.1249, 0.6517], ["Se", "8c", 0.2384, 0.513, 0.8745]], "relaxed_in": "r²SCAN+rVV10", "starting_structure": "a measured one from the Crystallography Open Database"}, "values": {"band_gap_by_r²SCANh_in_eV": 1.73}, "notes_on_the_results": {"notes": ["Band gap (r²SCANh): 1.73 eV, direct, at Γ. r²SCAN+rVV10's own gap is 1.26 eV, and direct."]}, "run_times": {"this_calculation": ["r²SCANh single point with band energies (64 atoms, 4 k-points, bands at 3 k-points): 4.1 min on 32 vCPUs (AMD EPYC)."]}}